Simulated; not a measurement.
{"formula": "MgZn2MoN4", "space_group": "I-42m", "property": "infrared spectrum", "method": {"name": "r²SCAN, from the harmonic vibrations at Γ and the Born charges", "program": "dft", "known_error": "In our tests of r²SCAN on 200 measured infrared and Raman lines of 41 crystals, half of the frequencies were within 1.6% and nine in ten within 7%, soft ones worst, but no intensity was compared with a measurement."}, "notes": ["By symmetry, the optical modes are 2A1 + 2B1, seen in Raman spectra alone; 4B2 + 6E, seen in both Raman and infrared spectra; and A2, seen in neither.", "Only a few kinds of bond are examined in naming a mode's motion, so it may also stretch others.", "The lines are at their harmonic, transverse frequencies. Stability away from Γ wasn't calculated. Intensities are areas, averaged over directions and for a mole of the formula as it's written. A relative one has the largest as 100, and is null where symmetry forbids the line. Brackets give the direction of the field that is absorbed. Only the main shares of the kinetic energy are given.", "The remaining notes are on the crystal's structure and ground state.", "The gap in r²SCAN is typically 20 to 30% too narrow, by our tests."], "structure": {"cell": {"a": 4.69, "c": 8.945}, "sites": [["Mg", "2a", 0, 0, 0], ["Zn", "4d", 0, 0.5, 0.25], ["Mo", "2b", 0, 0, 0.5], ["N", "8i", 0.23, 0.23, 0.3803]], "relaxed_in": "r²SCAN", "starting_structure": "a calculated one from the Alexandria database"}, "values": {"infrared_active_lines": 10, "strongest_line_cm-1": 694, "its_intensity_km_per_mol": 3830, "total_intensity_km_per_mol": 9183, "highest_polar_longitudinal_frequency_cm-1": 826, "lines": [{"frequency_cm-1": 155, "symmetry": "B1", "relative_intensity": null, "raman_active": true, "kinetic_energy": "Zn 97%"}, {"frequency_cm-1": 178, "symmetry": "E (⊥ c)", "relative_intensity": 2, "raman_active": true, "kinetic_energy": "Zn 51%, Mo 26%"}, {"frequency_cm-1": 185, "symmetry": "E (⊥ c)", "relative_intensity": 0, "raman_active": true, "kinetic_energy": "Zn 94%"}, {"frequency_cm-1": 229, "symmetry": "B2 (∥ c)", "relative_intensity": 8, "raman_active": true, "kinetic_energy": "Mo 46%, Zn 31%"}, {"frequency_cm-1": 264, "symmetry": "B2 (∥ c)", "relative_intensity": 3, "raman_active": true, "kinetic_energy": "Mg 64%, Zn 25%"}, {"frequency_cm-1": 314, "symmetry": "E (⊥ c)", "relative_intensity": 15, "raman_active": true, "kinetic_energy": "Mg 54%, N 23%, Mo 18%"}, {"frequency_cm-1": 452, "symmetry": "E (⊥ c)", "relative_intensity": 22, "raman_active": true, "kinetic_energy": "N 89%"}, {"frequency_cm-1": 471, "symmetry": "B2 (∥ c)", "relative_intensity": 18, "raman_active": true, "kinetic_energy": "N 77%, Mg 16%"}, {"frequency_cm-1": 473, "symmetry": "E (⊥ c)", "relative_intensity": 10, "raman_active": true, "kinetic_energy": "N 73%, Mg 26%"}, {"frequency_cm-1": 496, "symmetry": "A2", "relative_intensity": null, "raman_active": false, "kinetic_energy": "N 100%"}, {"frequency_cm-1": 530, "symmetry": "A1", "relative_intensity": null, "raman_active": true, "kinetic_energy": "N 100%"}, {"frequency_cm-1": 544, "symmetry": "B1", "relative_intensity": null, "raman_active": true, "kinetic_energy": "N 97%"}, {"frequency_cm-1": 693, "symmetry": "B2 (∥ c)", "relative_intensity": 62, "raman_active": true, "kinetic_energy": "N 84%, Mo 16%", "motion": "stretches Mo–N"}, {"frequency_cm-1": 694, "symmetry": "E (⊥ c)", "relative_intensity": 100, "raman_active": true, "kinetic_energy": "N 83%, Mo 17%", "motion": "stretches Mo–N"}, {"frequency_cm-1": 860, "symmetry": "A1", "relative_intensity": null, "raman_active": true, "kinetic_energy": "N 100%", "motion": "stretches Mo–N"}]}, "ground_state": {"method": "r²SCAN", "program": "dft", "energy_above_hull_meV_per_atom": 12, "magnetic_order": "none"}, "notes_on_the_results": {"notes": ["The Born charges, as means over directions and each element's atoms, are 2.19 for Mg, 2.20 for Zn, 4.01 for Mo and −2.65 for N. A line's dipole needn't follow from the mean Born charges, since their principal values run from 1.28 to 2.65 for Mg and from −4.67 to −1.46 for N."]}, "run_times": {"this_property": ["r²SCAN DFPT Γ-point phonons, permittivity and Born charges with their ground state (8 atoms, 147 k-points, further k-points of its own for the field's response): 23 s on 16 vCPUs (Intel Xeon)."]}}